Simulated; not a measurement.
{"formula": "Cu5Au4Zn", "space_group": "C2/m", "property": "relaxed structure and formation energy", "method": {"name": "r²SCAN", "program": "our DFT code", "known_error": "On alloys and other crystals with few anions or none in our tests, it missed measured formation enthalpies by 0.05 eV per atom and volumes by 1.5% on average. Its competing phases and elements may have used any of our builds. Put on one zero, their energies agreed within 0.13 meV per atom in nine of ten, but about one magnetic run in fifty ended in another state."}, "notes": ["A learned potential took the relaxation's first steps, and DFT finished it. No distortion of lower symmetry was looked for, except any that an order of spins or orbitals brings, so the crystal may be unstable against one.", "The values with spin–orbit coupling rest on a further run, with no atom moved. All the others leave it out. In our tests on six compounds, our DFT code and VASP differed by 0.01 eV per atom on average in the coupling's effect on the formation energy.", "The hull is built from a list of measured and predicted phases of these elements, in the same method. Most of those were relaxed by a learned potential and then loosely by DFT, which in a few left the potential's cell as it was.", "In our tests the cohesive energies of 22 transition metals missed by 0.4 eV per atom on average, and a compound carries its elements' errors in proportion.", "The states at the Fermi level are averaged over about 0.1 eV.", "A label such as Cu1 counts that element's sites, in the structure's order.", "The formation energy is relative to fcc Cu, fcc Au and hcp Zn.", "Our list of phases has no other structure of this formula, so none was compared."], "structure": {"cell": {"a": 13.887, "b": 3.919, "c": 5.38, "beta": 104.32}, "sites": [["Cu", "2a", 0, 0, 0], ["Cu", "4i", 0.1967, 0, 0.1047], ["Cu", "4i", 0.4, 0, 0.6962], ["Au", "4i", 0.1999, 0, 0.6074], ["Au", "4i", 0.4051, 0, 0.1838], ["Zn", "2c", 0, 0, 0.5]], "relaxed_in": "r²SCAN", "before_relaxation": {"source": "a calculated one from the Alexandria database", "space_group": "C2/m", "cell": {"a": 14.111, "b": 4.018, "c": 5.454, "beta": 107.22}, "sites": [["Cu", "2a", 0, 0, 0], ["Cu", "4i", 0.1961, 0, 0.1049], ["Cu", "4i", 0.4005, 0, 0.699], ["Au", "4i", 0.2003, 0, 0.6075], ["Au", "4i", 0.4039, 0, 0.1857], ["Zn", "2c", 0, 0, 0.5]]}}, "values": {"formation_energy_eV_per_atom": -0.077, "energy_above_hull_meV_per_atom": 11, "cohesive_energy_eV_per_atom": 3.54, "band_gap_eV": 0.0, "states_at_fermi_level_per_eV_per_atom": 0.3, "unenhanced_sommerfeld_coefficient_mJ_per_K2_per_mol_of_atoms": 0.7, "density_g_per_cm3": 13.71, "volume_Å3_per_atom": 14.18, "magnetic_order": "none", "formation_energy_with_spin_orbit_eV_per_atom": -0.09, "band_gap_with_spin_orbit_eV": 0.0, "states_at_fermi_level_with_spin_orbit_per_eV_per_atom": 0.3, "dimensions_of_bonding": 3, "is_polar": false, "nearest_neighbours_Å": {"Cu–Au": 2.61, "Cu–Cu": 2.65, "Cu–Zn": 2.69}, "neighbours": {"Cu1": "6 Cu (2 at 2.65 and 4 at 2.71 Å), 4 Au at 2.68 Å and 2 Zn at 2.69 Å [cuboctahedron]", "Cu2": "5 Cu (1 at 2.65, 2 at 2.74 and 2 at 2.85 Å) and 7 Au (4 at 2.68, 2 at 2.69 and 1 at 2.82 Å) [cuboctahedron]", "Cu3": "6 Au at 2.61 to 2.78 Å, 4 Cu (2 at 2.71 and 2 at 2.74 Å) and 2 Zn at 2.76 Å [cuboctahedron]", "Au1": "7 Cu (2 at 2.68, 2 at 2.69 and 3 at 2.70 Å), 1 Zn at 2.69 Å and 4 Au (2 at 2.81 and 2 at 2.84 Å) [cuboctahedron]", "Au2": "8 Cu at 2.61 to 2.82 Å, 2 Zn at 2.71 Å and 2 Au at 2.84 Å [cuboctahedron]", "Zn": "6 Cu (2 at 2.69 and 4 at 2.76 Å) and 6 Au (2 at 2.69 and 4 at 2.71 Å) [cuboctahedron]"}, "shortest_distances_of_other_pairs_Å": {"Zn–Zn": 3.92}, "lowest_mixture_of_other_formulas": [{"formula": "Cu3Au", "space_group": "Pm-3m", "share_of_atoms": 0.4, "formation_energy_eV_per_atom": -0.041, "structure_is_from": "the Materials Project"}, {"formula": "CuAu2Zn", "space_group": "Fm-3m", "share_of_atoms": 0.4, "formation_energy_eV_per_atom": -0.153, "structure_is_from": "the Materials Project"}, {"formula": "CuAu", "space_group": "P4/mmm", "share_of_atoms": 0.2, "formation_energy_eV_per_atom": -0.055, "structure_is_from": "the Materials Project"}], "energy_above_that_mixture_meV_per_atom": 11}, "notes_on_the_results": {"notes": ["The relaxed crystal is itself among the listed phases, one from Alexandria.", "No lower state came from starting with parallel spins."]}, "run_times": {"relaxation_and_ground_state": ["The learned potential PET-MAD, first guess at the structure, which DFT may not use (10 atoms): 16 s on 4 vCPUs (AMD EPYC).", "Our DFT code, r²SCAN single point, 2 runs (10 atoms): 7 s (72 k-points, spin-polarised) and 11 s (243 k-points, light settings) on 4 vCPUs (AMD EPYC).", "Our DFT code, r²SCAN single point, 3 runs (10 atoms): from 11 s (243 k-points, spin-polarised, light settings) to 16 s (675 k-points) on 16 vCPUs (AMD EPYC), summing to 39 s.", "Our DFT code, r²SCAN relaxation, 2 runs (10 atoms): 16 s (280 k-points, 6 steps) and 25 s (675 k-points, 5 steps) on 16 vCPUs (AMD EPYC).", "Our DFT code, r²SCAN single point with band energies (10 atoms, 360 k-points, bands at 432 k-points): 14 s on 16 vCPUs (AMD EPYC).", "Our DFT code, r²SCAN single point with density of states (10 atoms, 144 k-points, 1,152-point k-mesh for the density of states): 13 s on 16 vCPUs (AMD EPYC).", "Our DFT code, r²SCAN+SOC single point with density of states (10 atoms, 144 k-points, 1,152-point k-mesh for the density of states): 56 s on 16 vCPUs (AMD EPYC).", "Together these used 46 vCPU-minutes."]}}